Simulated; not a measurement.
{"formula": "Y3PbC", "space_group": "Pm-3m", "property": "Bader charges", "method": {"name": "r²SCAN, with Bader's analysis of the density", "program": "our DFT code", "known_error": "In our tests on over 100 crystals, our DFT code's and VASP's mean charges of an element differed by 0.01 e in the median, and by about 0.3 e at most, in perchlorates, where our DFT code's match a calculation with all the electrons."}, "notes": ["A Bader charge is not an oxidation state: in a salt it's usually smaller, and in an alloy it also counts how the atoms share the space.", "Our own script averages the atoms' charges, and gives any maximum of the density on a bond between two like atoms of a non-metal or metalloid to those atoms.", "Electrons between the atoms, as in an electride, count as an atom's unless the density has a maximum there.", "The values leave out spin–orbit coupling."], "values": {"mean_charges_e": {"Y": 1.56, "Pb": -2.26, "C": -2.42}, "mean_basin_volumes_Å3": {"Y": 17.3, "Pb": 46.7, "C": 19.7}}, "structure": {"cell": {"a": 4.908}, "sites": [["Y", "3c", 0, 0.5, 0.5], ["Pb", "1a", 0, 0, 0], ["C", "1b", 0.5, 0.5, 0.5]], "relaxed_in": "r²SCAN", "starting_structure": "a calculated one from the Materials Project"}, "ground_state": {"method": "r²SCAN", "program": "our DFT code", "energy_above_hull_meV_per_atom": 0, "magnetic_order": "none"}, "run_times": {"this_property": ["Our DFT code, r²SCAN single point with Bader charges (5 atoms, 686 k-points): 5 s on 4 vCPUs (AMD EPYC)."]}}